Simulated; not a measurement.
{"formula": "CsKSiTeS2", "space_group": "C2/m", "property": "relaxed structure and formation energy", "method": {"name": "r²SCAN+rVV10", "program": "dft"}, "notes": ["A learned potential took the relaxation's first steps, and DFT finished it. No distortion of lower symmetry was looked for, except any that an order of spins or orbitals brings, so the crystal may be unstable against one.", "The values with spin–orbit coupling rest on a further run, with no atom moved. All the others leave it out.", "The hull is built from a list of measured and predicted phases of these elements, in the same method. Most of those were relaxed by a learned potential and then loosely by DFT, which in a few left the potential's cell as it was.", "A label such as S1 counts that element's sites, in the structure's order.", "The formation energy is relative to bcc Cs, bcc K, diamond Si, trigonal Te and orthorhombic S₈.", "Our list of phases has no other structure of this formula, so none was compared.", "The gap in r²SCAN+rVV10 is typically 20 to 30% too narrow, by our tests."], "structure": {"cell": {"a": 13.834, "b": 7.063, "c": 10.283, "beta": 127.68}, "sites": [["Cs", "4i", 0.2287, 0, 0.8489], ["K", "4i", 0.4265, 0, 0.625], ["Si", "4i", 0.1169, 0, 0.1741], ["Te", "4i", 0.1104, 0, 0.4078], ["S", "4g", 0, 0.2283, 0], ["S", "4i", 0.2903, 0, 0.2352]], "relaxed_in": "r²SCAN+rVV10", "before_relaxation": {"source": "a calculated one from the Open Quantum Materials Database", "space_group": "C2/m", "cell": {"a": 14.093, "b": 7.194, "c": 10.537, "beta": 127.98}, "sites": [["Cs", "4i", 0.2269, 0, 0.8448], ["K", "4i", 0.4232, 0, 0.6152], ["Si", "4i", 0.1159, 0, 0.1708], ["Te", "4i", 0.1105, 0, 0.4026], ["S", "4g", 0, 0.2256, 0], ["S", "4i", 0.2876, 0, 0.2304]]}}, "values": {"formation_energy_eV_per_atom": -1.153, "energy_above_hull_meV_per_atom": 12, "cohesive_energy_eV_per_atom": 3.68, "band_gap_eV": 2.32, "gap_is_direct": false, "least_direct_gap_eV": 2.52, "density_g_per_cm3": 3.27, "volume_Å3_per_atom": 33.13, "magnetic_order": "none", "formation_energy_with_spin_orbit_eV_per_atom": -1.151, "band_gap_with_spin_orbit_eV": 2.26, "least_direct_gap_with_spin_orbit_eV": 2.39, "dimensions_of_bonding": 3, "is_polar": false, "nearest_neighbours_Å": {"Si–S": 2.07, "Si–Te": 2.46, "K–S": 3.22, "Cs–S": 3.52}, "neighbours": {"Cs": "5 S (1 at 3.52 and 4 at 3.61 Å) and 2 Te at 3.72 and 3.76 Å", "K": "4 S (1 at 3.22, 1 at 3.25 and 2 at 3.85 Å) and 3 Te (1 at 3.49 and 2 at 3.55 Å)", "Si": "3 S (1 at 2.07 and 2 at 2.21 Å) and 1 Te at 2.46 Å [SiS₃Te tetrahedron, angles 94 to 115°]", "Te": "1 Si at 2.46 Å, 3 K (1 at 3.49 and 2 at 3.55 Å) and 2 Cs at 3.72 and 3.76 Å", "S1": "2 Si at 2.21 Å (86° apart), 2 Cs at 3.61 Å and 2 K at 3.85 Å", "S2": "1 Si at 2.07 Å, 2 K at 3.22 and 3.25 Å and 3 Cs (1 at 3.52 and 2 at 3.61 Å)"}, "shortest_distances_of_other_pairs_Å": {"Si–Si": 3.02, "K–Si": 3.95}, "lowest_mixture_of_other_formulas": [{"formula": "K3SiTe3", "space_group": "C2/m", "share_of_atoms": 0.259, "formation_energy_eV_per_atom": -0.974, "structure_is_from": "the Materials Project"}, {"formula": "Cs2Si2S5", "space_group": "C2/c", "share_of_atoms": 0.25, "formation_energy_eV_per_atom": -1.208, "structure_is_by_analogy": true}, {"formula": "Cs2SiS3", "space_group": "C2/m", "share_of_atoms": 0.222, "formation_energy_eV_per_atom": -1.355, "structure_is_from": "the Materials Project"}, {"formula": "K2SiS3", "space_group": "C2/m", "share_of_atoms": 0.167, "formation_energy_eV_per_atom": -1.309, "structure_is_by_analogy": true}, {"formula": "Cs4SiTe6", "space_group": "P2_1/c", "share_of_atoms": 0.102, "formation_energy_eV_per_atom": -0.896, "structure_is_by_analogy": true}], "energy_above_that_mixture_meV_per_atom": 12}, "notes_on_the_results": {"notes": ["Through its 1 Te and 3 S, Si shares an edge with 1 Si. That count leaves out Cs and K.", "No moments survive from a start with parallel spins.", "The band gap is indirect, from the zone-boundary point k = (1, 0, 0) to the zone-boundary point k = (1, 0, −0.5). The least direct gap lies at the zone-boundary point k = (1, 0, −0.5). Here k is in the reciprocal axes of the conventional cell."], "on_the_method": {"known_error": "On compounds with a large volume per atom in our tests, it missed measured formation enthalpies by 0.06 eV per atom and volumes by 1.7% on average. Its competing phases and elements may have used any of our builds. Put on one zero, their energies agreed within 0.13 meV per atom in nine of ten, but about one magnetic run in fifty ended in another state."}}, "run_times": {"relaxation_and_ground_state": ["The learned potential PET-MAD, first guess at the structure, which DFT may not use (12 atoms): 9 s on 4 vCPUs (AMD EPYC).", "r²SCAN+rVV10 single point, 2 runs (12 atoms): 11 s (18 k-points) and 30 s (30 k-points, spin-polarised) on 4 vCPUs (Intel Xeon).", "r²SCAN+rVV10 single point (12 atoms, 108 k-points): 11 s on 16 vCPUs (Intel Xeon).", "r²SCAN+rVV10 relaxation (12 atoms, 30 k-points, 6 steps): 11 s on 16 vCPUs (Intel Xeon).", "r²SCAN+rVV10 single point with band energies, 2 runs (12 atoms, 30 k-points): 8 s (bands at 21 k-points) and 15 s (bands at 63 k-points) on 16 vCPUs (Intel Xeon).", "r²SCAN+rVV10+SOC single point with band energies (12 atoms, 18 k-points, bands at 11 k-points): 15 s on 16 vCPUs (Intel Xeon).", "Together these used 19 vCPU-minutes."]}}